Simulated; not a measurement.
{"material": "amorphous Ge₂₄As₁₅S₃₂Te₂₉", "nominal_atomic_percent": {"As": 15.0, "Ge": 24.0, "S": 32.0, "Te": 29.0}, "how_its_cells_were_made": "A learned potential (a NEP) cooled 6 melts of about 100 atoms (starting temperature 1200 K) at 0.7 K/ps, under 0.3 GPa, and another, PET-MAD, annealed them. VASP, in r²SCAN+rVV10 without spin, then relaxed each glass's atoms and volume at 0 K. The melts were cooled under a load, which was chosen to bring six trial glasses near their measured densities. So fast a quench leaves more disorder than a real glass has, and the composition may really crystallise or unmix.", "cell": "Number 2 of 6. One cell's values scatter about the glass's.", "atoms_in_the_cell": {"As": 16, "Ge": 24, "S": 32, "Te": 29}, "structure": {"method": "A learned potential's quench, last relaxed in r²SCAN+rVV10 by our DFT code.", "cubic_cell_side_angstrom": 14.498, "positions_angstrom": {"As": [[3.08, 6.7, 5.7], [5.65, 14.36, 9.08], [0.77, 4.48, 7.2], [4.43, 9.23, 0.65], [13.24, 0.59, 0.55], [9.39, 0.25, 3.98], [3.07, 5.25, 7.74], [13.9, 8.3, 2.37], [7.39, 9.61, 9.99], [5.88, 8.05, 11.18], [2.3, 5.56, 12.95], [10.69, 10.56, 9.29], [8.62, 4.8, 0.3], [7.13, 9.86, 5.85], [3.15, 4.04, 11.2], [3.81, 5.29, 0.41]], "Ge": [[3.07, 13.4, 0.17], [5.5, 11.68, 5.51], [7.74, 4.4, 3.35], [0.31, 14.21, 11.3], [6.15, 9.02, 7.96], [12.38, 9.08, 0.59], [12.47, 5.78, 0.12], [11.95, 5.84, 8.81], [14.14, 13.92, 5.86], [7.61, 9.85, 13.7], [3.25, 1.64, 11.94], [8.52, 13.16, 7.95], [7.57, 11.7, 2.14], [13.81, 11.83, 13.58], [3.87, 10.02, 8.28], [6.78, 6.7, 5.62], [10.16, 5.24, 5.83], [10.35, 11.82, 14.18], [11.0, 0.09, 5.88], [5.25, 11.98, 3.01], [12.1, 2.59, 3.2], [6.64, 2.24, 11.06], [4.65, 10.05, 11.91], [1.84, 8.56, 8.27]], "S": [[2.77, 6.81, 9.33], [11.38, 10.89, 1.45], [9.31, 3.49, 4.68], [14.03, 2.21, 1.83], [9.58, 10.28, 12.75], [3.54, 11.46, 6.56], [6.1, 11.37, 13.06], [5.91, 8.44, 4.53], [7.9, 9.6, 1.41], [10.31, 4.38, 7.84], [6.08, 6.77, 7.73], [3.88, 11.29, 10.18], [13.94, 6.15, 1.78], [10.98, 7.46, 14.45], [9.41, 11.17, 7.47], [8.51, 6.11, 2.17], [6.0, 4.84, 4.71], [8.96, 7.1, 5.43], [11.9, 12.9, 12.95], [0.96, 12.25, 12.17], [10.08, 0.23, 7.96], [13.6, 9.64, 13.31], [3.6, 10.63, 2.29], [12.27, 12.74, 5.47], [11.17, 0.48, 2.63], [6.55, 1.94, 8.83], [6.98, 7.79, 13.13], [2.29, 0.26, 10.43], [7.42, 13.15, 9.89], [1.25, 7.97, 6.2], [3.02, 9.57, 13.37], [5.31, 0.56, 11.76]], "Te": [[3.07, 7.34, 1.82], [10.92, 5.24, 11.35], [12.56, 6.11, 5.36], [10.7, 2.59, 10.64], [3.26, 3.69, 2.5], [0.35, 12.92, 1.26], [1.53, 13.96, 4.04], [1.6, 5.02, 4.21], [2.77, 1.57, 14.45], [7.18, 2.85, 1.37], [4.64, 14.34, 2.22], [3.23, 1.21, 5.44], [0.78, 12.81, 7.91], [13.91, 5.39, 12.47], [6.57, 13.98, 6.35], [14.07, 4.08, 9.48], [1.65, 2.01, 7.54], [9.51, 8.18, 9.56], [13.97, 1.65, 12.75], [14.23, 8.96, 9.74], [11.0, 3.64, 0.6], [8.42, 13.43, 0.37], [9.2, 12.1, 4.13], [12.99, 1.76, 6.19], [8.83, 1.71, 12.37], [11.92, 8.46, 4.13], [13.15, 13.61, 9.41], [5.69, 4.5, 11.79], [12.58, 9.76, 7.67]]}}, "density": {"method": "The volume that VASP's r²SCAN+rVV10 gave after the learned potential's quench.", "known_error": "It was about 4% under the measured density in 32 chalcogenide glasses and films.", "g_per_cm3": 4.18}, "thermal_conductivity": {"method": "Calculated by the harmonic theory of Allen and Feldman, in r²SCAN+rVV10 without spin, by our plane-wave PAW DFT code. That relaxed the cell's atoms again at its volume, to 0.003 eV/Å, and found its force constants by perturbation theory, at 300 eV and Γ. They were interpolated to 4×4×4 wavevectors, with the long-ranged forces of the Born charges. A mode's diffusivity sums its couplings to the others by the heat flux, and we gave that sum's delta function a Gaussian's standard deviation of 0.45 meV, which is four spacings of the lower half of the modes. The modes have Bose–Einstein statistics, and the structure is frozen at every temperature. Anharmonicity, the long free paths of sound waves, any electrons' heat and a film's interfaces are left out.", "known_error": "It usually reads low, and it failed its check on changes. For about 35 chalcogenide glasses and films at room temperature, it gave a median of about 0.75 of the measured value, and 0.6 to 1.15 for eight in ten. Most bulk selenides read about 0.7, as did Ge₂Sb₂Te₅, the best-measured film, while one laboratory's films and two Te-rich glasses mostly read high. It followed the changes among bulk Ge–Ga–Se glasses, but among like tellurides it did worse than assuming none. Other temperatures are unchecked, and many such glasses soften or crystallise below 600 K.", "at_300_k_w_per_m_k": 0.142, "along_x_y_and_z_at_300_k_w_per_m_k": [0.14, 0.123, 0.163], "by_temperature_w_per_m_k": {"100 K": 0.127, "150 K": 0.135, "200 K": 0.139, "250 K": 0.141, "300 K": 0.142, "400 K": 0.143, "500 K": 0.144, "600 K": 0.144}}, "dielectric_response": {"method": "Perturbation theory in r²SCAN+rVV10 by our DFT code, on one shifted k-point, with the ions' part from the harmonic modes at Γ. One soft mode can dominate that part in a cell.", "known_error": "These weren't checked against measurements, and defect levels in a quenched cell's gap can inflate them. In 99 chalcogenide cells the electronic constant was a median 6% above that of a method in VASP, and the static one 9%. In this cell, the program warned that the k-points may be too few for this response.", "electronic_dielectric_constant": 9.26, "static_dielectric_constant": 15.3, "mean_born_charges_e": {"As": 0.88, "Ge": 2.32, "S": -1.69, "Te": -0.55}}, "run_times": ["r²SCAN+rVV10 relaxation, perturbation theory with a field and Allen–Feldman sums in our DFT code (101 atoms): 867 s on 16 vCPUs (AMD EPYC)."]}